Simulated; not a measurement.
{"formula": "Y4N2S3", "space_group": "Pnnm", "property": "point defect", "of": {"defect": "S vacancy", "site": ["S", "4g", 0.2974, 0.7972, 0]}, "method": {"name": "DD-RSH-CAM supercell at one k-point, with the atoms held where r²SCAN left them after a search in PBEsol, and corrected for its size", "program": "VASP 6.6.1, with our DFT code for the band gap and the permittivities, and pydefect 0.10.1 for the correction", "known_error": "Seven anion vacancies' levels were 0.2 eV from measured ones on average."}, "notes": ["The remaining notes are on the crystal's structure and ground state.", "The gap in r²SCAN is typically 20 to 30% too narrow, by our tests."], "caution": "Some of these results are doubtful; see the notes after them.", "values": {"stable_charges": null, "transition_levels": null}, "structure": {"cell": {"a": 6.567, "b": 14.654, "c": 3.807}, "sites": [["Y", "4g", 0.213, 0.4366, 0], ["Y", "4g", 0.2849, 0.1552, 0], ["N", "4g", 0.1231, 0.5835, 0], ["S", "2a", 0, 0, 0], ["S", "4g", 0.2974, 0.7972, 0]], "relaxed_in": "r²SCAN", "starting_structure": "a calculated one from the Materials Project"}, "ground_state": {"method": "r²SCAN", "program": "our DFT code", "energy_above_hull_meV_per_atom": 42, "magnetic_order": "none"}, "notes_on_the_results": {"notes": ["Charges from +2 to 0 were calculated, in a supercell of 72 atoms whose images lie 10.1 Å apart. There, at one mean-value k-point, away from Γ, VASP relaxed six defect structures with PBEsol, and then, with r²SCAN, the best at each charge that the defect held. A relaxation stops, often at its first step in the second functional, once it is predicted to gain under 4 meV more in the first or 8 meV in the second, and that gain is counted. One that runs out of steps may have up to 50 meV left. The size correction (after Kumagai and Oba) uses a static permittivity of 14.9 to 16.5 by axis. Of two sites it is on the one that is lowest at a charge of +2, by 0.08 eV in PBEsol. Its other charges were started only there, and on another site its levels may differ.", "VASP then ran DD-RSH-CAM on two of the defect's structures and on the perfect cell, with the atoms held. Those are the states that were stable in r²SCAN or might become so, and the hybrid hasn't tested any other charge. The valence-band top is the perfect cell's highest level, moved by r²SCAN's step from its k-point to the true top, and the gap of 2.5 eV is DD-RSH-CAM's by our DFT code. DD-RSH-CAM's share of exact exchange falls from 100% at short range to 16% at long range, which is the inverse of the crystal's electronic permittivity, and is half way between at 0.4 Å.", "Its levels in DD-RSH-CAM aren't settled, since at a charge of +1 a carrier has a wide orbital, which in so small a cell gains up to 0.3 eV too much by exchange with itself.", "Counting from the valence-band top, the study from r²SCAN's energies, in HSE06's gap of 2.1 eV, has (+2/+1) shallow, about 0.2 eV from the conduction-band bottom by a hydrogen-like model; (+1/0) shallow, about 0.051 eV from the conduction-band bottom by a hydrogen-like model.", "These further numbers aren't settled. By DD-RSH-CAM's own states, at +2 and +1, (+2/+1) lies 0.44 eV below the conduction-band bottom. The energy of so spread an electron depends on the cell. At its one k-point, the perfect crystal's lowest empty level lies 0.33 eV above the conduction-band bottom, and the electron gains up to 0.26 eV by exchange with itself.", "The remaining notes are on the crystal's structure and ground state.", "The crystal lies 42 meV per atom above another structure of this formula, one from the Materials Project in space group C2/m."]}, "run_times": {"this_property": ["Our DFT code, r²SCAN DFPT permittivity and Born charges with their ground state (18 atoms, 40 k-points, further k-points of its own for the field's response): 42 s on 16 vCPUs (Intel Xeon).", "Our DFT code, RPA@r²SCAN dielectric matrix at one q-point with its ground state (18 atoms, 2 k-points, 1,528 empty bands, 150 eV screening cutoff): 55 s on 16 vCPUs (Intel Xeon).", "Our DFT code, DD-RSH-CAM single point (18 atoms, 40 k-points): 2.2 min on 16 vCPUs (Intel Xeon).", "Our DFT code, DD-RSH-CAM's screened stand-in single point with band energies (18 atoms, 40 k-points, bands at 3 k-points): 4.2 min on 16 vCPUs (Intel Xeon).", "Our DFT code, r²SCAN single point (18 atoms, 24 k-points): 20 s on 4 vCPUs (Intel Xeon).", "Our DFT code, HSE06 single point with band energies (18 atoms, 40 k-points, bands at 3 k-points): 3.3 min on 16 vCPUs (Intel Xeon).", "Our DFT code, r²SCAN single point with band energies (18 atoms, 64 k-points, bands at 4 k-points): 29 s on 4 vCPUs (Intel Xeon).", "Our DFT code, r²SCAN DFPT Γ-point phonons, permittivity and Born charges with their ground state (18 atoms, 40 k-points, further k-points of its own for the field's response): 53 s on 16 vCPUs (Intel Xeon).", "pydefect, finite-size charge corrections, 10 runs: 2 to 4 s each on 4 vCPUs (AMD EPYC), summing to 26 s.", "Its runs, timed or not, include those on the perfect crystal, and the semilocal search for the defect's structures."]}}